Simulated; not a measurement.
{"formula": "W4Mo3Cr", "space_group": "P4/mmm", "property": "plasma frequency and Fermi velocity", "method": {"name": "r²SCAN", "program": "The DFT code and BoltzTraP2 26.3.1", "known_error": "In our tests on 28 metals, its plasma frequencies missed the measured ones by 13% in the median and were mostly too high, most of all in the magnets Fe and FeSn, at 1.7 and 2.6 times the measured."}, "notes": ["BoltzTraP2 interpolated the bands from 14820 irreducible k-points. The sums over the Fermi surface are at 300 K, without spin–orbit coupling. The plasma frequency is Drude's, unscreened. All electrons are taken to have one mean free path λ, which isn't calculated. Correlations that make electrons heavier are left out.", "These are the figures of the magnetic order that is given, and can change much with that order.", "The remaining notes are on the crystal's structure and ground state.", "r²SCAN puts the magnetic metals Cr, Fe and Co too low in energy beside many of their compounds, so one that has been made can seem unstable, most of all where that element is among its competing phases."], "caution": "The crystal's structure or ground state is in some doubt; see the notes after the results.", "values": {"plasma_frequency_eV": 5.96, "rms_fermi_velocity_1e5_m_per_s": 6.14, "resistivity_times_mean_free_path_1e-16_ohm_m2": 9.27, "lowest_plasma_frequency_eV": 5.53, "highest_plasma_frequency_eV": 6.17, "resistivity_times_mean_free_path_along_best_axis_1e-16_ohm_m2": 8.79, "resistivity_times_mean_free_path_along_worst_axis_1e-16_ohm_m2": 10.4}, "structure": {"cell": {"a": 3.127, "c": 12.492}, "sites": [["W", "2g", 0, 0, 0.1274], ["W", "2g", 0, 0, 0.3815], ["Mo", "1c", 0.5, 0.5, 0], ["Mo", "2h", 0.5, 0.5, 0.2546], ["Cr", "1d", 0.5, 0.5, 0.5]], "relaxed_in": "r²SCAN", "starting_structure": "a calculated one from the Alexandria database"}, "ground_state": {"method": "r²SCAN", "program": "dft", "energy_above_hull_meV_per_atom": 62, "magnetic_order": "ferromagnetic", "kind_of_order_is_decided_in_this_method": false}, "notes_on_the_results": {"notes": ["The plasma frequency is 6.17 eV in the ab plane and 5.53 along c, with a root mean square of 5.96.", "The resistivity times λ is 8.79 × 10⁻¹⁶ Ω m² in the ab plane and 10.4 along c, with a harmonic mean of 9.27.", "The mean plasma frequency is 3.94 eV for the majority spin and 4.48 eV for the minority spin, which add in squares. In these sums the two spins have 0.28 and 0.27 states per eV and atom, with root-mean-square velocities of 5.72 and 6.54 × 10⁵ m/s. With one relaxation time, the current's spin polarisation is 13%, in favour of the minority spin.", "The remaining notes are on the crystal's structure and ground state.", "The magnetic order is undecided, since the lowest states are too close to rank with confidence. DFT often gives a metal weak moments that the real one lacks, so this one's may not be real."]}, "run_times": {"this_property": ["r²SCAN single point with band energies, 48 runs (8 atoms, 726 k-points, spin-polarised): from 14 s (bands at 77 k-points) to 37 s (bands at 673 k-points) on 16 vCPUs (AMD EPYC), summing to 22 min.", "BoltzTraP2, band interpolation and Boltzmann transport, 5 runs (8 atoms): from 15 s (20 bands, 77 irreducible k-points) to 75 s (20 bands, 2,673 irreducible k-points) on 4 vCPUs (AMD EPYC), summing to 2.7 min.", "BoltzTraP2, band interpolation and Boltzmann transport, 2 runs (8 atoms, 20 bands): 5.7 min (7,200 irreducible k-points) and 25 min (14,820 irreducible k-points) on 32 vCPUs.", "Together these used 22 vCPU-hours."]}}